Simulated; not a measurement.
{"material": "amorphous SiO₂/largely crystalline HfO₂ with an oxide layer of 75% Tb and 25% Y", "family": "dipole layers between amorphous silica and largely crystalline hafnia", "design": {"dopant": "Tb", "codopant": "Y", "share": 25}, "added_cations_1e14_per_cm2": {"Tb": 5.44, "Y": 1.81}, "method": "Learned potentials made this structure. NEP89 quenched the two films, and PET-MAD relaxed them, and then, with every mass set to 25 u, melted the middle of the stack at 5000 K, held it at 3200 K for 4.5 ps, cooled it to 1400 K in 9 ps and then to 100 K, and relaxed it. r²SCAN in our DFT code at 500 eV (PAW, Γ point, dipole correction) then relaxed it for up to 12 steps, towards 0.12 eV/Å. Atoms tagged 0 stayed where the potentials put them, and those tagged 2 moved as one body. The undoped stacks' and crystalline oxides' values were calculated beforehand in our DFT code, with the same PAW files. A threshold shift is the vacuum step of a blank, which is the same stack with a layer of HfO₂, less this stack's. The learned potential is poor for open 4f shells, so it melted Y in place of Tb, and only the DFT relaxation tells the two apart. There Tb is trivalent, with its 4f electrons held in the core, so their levels are left out of the gap.", "check_against_measurements": "This method missed its check: for six elements, differences between mean shifts were 0.32 V off, where 0.25 was allowed and predicting no change gives 0.44. That supports a large change's direction, and not its size. The other quantities are unchecked. No measured shift was compared for Tb. Measured with Y alone, in other stacks: −0.14 V for 0.1 nm of its oxide, and −0.22 V for 0.7 nm (Zheng et al., IEEE Transactions on Electron Devices, 2022).", "limits": "There is no silicon channel, gate metal or fixed charge, and the layer was put at the interface by hand. The potentials have no explicit long-range electrostatics. PET-MAD's energies favour large dipoles more than r²SCAN's do, so it probably exaggerates differences between layers. The slab's free faces can set its gap. The melt's height is fixed by an assumed volume for each oxide, which the added thickness mostly repeats.", "note": "This is one small glass. Its step scatters from glass to glass by 0.6 to 1.2 V, depending on the layer, so only the mean of many is a prediction. A state's shares are as our DFT code divides it among the atoms, and another division would give other shares.", "caution": "Some of these results are doubtful; see the notes after them.", "zero_of_the_shifts": "The blank only adds HfO₂ to HfO₂, which should shift nothing, yet its vacuum step lies 0.26 ± 0.05 V from that of the stack with no layer, for an unknown cause. So the zero of these shifts is unsure by about that much, and those from the blank were mostly more negative than the measured ones.", "threshold_shift_of_all_cells_V": {"mean": -0.45, "standard_error": 0.07, "cells": 126, "mean_from_the_stack_with_no_layer": -0.193}, "r2SCAN": {"vacuum_step_hafnia_less_silica_eV": -1.255, "slab_gap_eV": 3.853, "highest_filled_state_shares": {"O": 0.94, "Si": 0.02, "Hf": 0.01, "Tb": 0.02, "Y": 0.01}, "lowest_empty_state_shares": {"O": 0.42, "Si": 0.0, "Hf": 0.58, "Tb": 0.0, "Y": 0.0}, "threshold_shift_V": -0.607, "largest_force_left_eV_per_angstrom": 0.105, "dopants": {"Tb": {"effective_coordination_number": 5.23, "oxygen_bond_angstrom": 2.257, "share_of_its_oxygens_on_Si": 0.48, "share_of_its_oxygens_on_Hf": 0.56}, "Y": {"effective_coordination_number": 5.02, "oxygen_bond_angstrom": 2.229, "share_of_its_oxygens_on_Si": 0.4, "share_of_its_oxygens_on_Hf": 0.6}}, "Si_O_Si_bridges": 42, "oxygens_on_one_Si": 12, "O_O_bonds": 0}, "structure_from_the_learned_potentials": {"cell_angstrom": [10.5, 10.5, 29.0], "elements": "O O O O Si O Si O O O O O Si O O Si Si Si O Si Si O O O Si O Si O O Si O O O Si O O O O O Si Si O O Si O O O O O Si Si O O O O O O Si Si O Si O O O Si Si O O Si O O Si O Hf Hf O O O O O O O O O O O O Hf O O Hf Hf O O O Hf Hf O O Hf O Hf Hf O Hf Hf Hf Hf O O Hf O Hf O O O O O O O O O O Hf O O O O Hf Hf Hf Hf O O O O Hf O Hf O O Hf O O O O Tb Y O O O O O O Tb O Tb Tb Y Tb O Tb O O", "tags": "01001111001000010100011011110001001000001110110010001011111100011010110121211222221112211222122211121112112111222212111121112122211212222221211111111111111111111111", "positions_angstrom": [[7.958, 3.794, 7.667], [5.919, 8.372, 10.088], [5.118, 6.359, 5.367], [9.864, 5.05, 6.116], [2.901, 9.721, 9.587], [0.8, 2.831, 9.783], [3.332, 4.175, 11.024], [5.97, 9.837, 12.095], [9.252, 0.925, 7.819], [0.346, 1.408, 5.686], [4.435, 3.029, 11.361], [6.62, 9.999, 7.681], [1.799, 3.466, 8.63], [5.679, 4.941, 7.456], [5.818, 0.955, 5.508], [0.649, 7.998, 12.01], [1.825, 1.175, 6.363], [4.982, 8.699, 11.391], [1.164, 7.209, 6.574], [4.845, 2.131, 6.059], [5.746, 4.946, 5.823], [6.443, 3.61, 9.76], [6.698, 1.857, 11.823], [1.703, 10.051, 6.369], [0.815, 1.396, 10.58], [4.673, 7.687, 12.642], [8.682, 6.328, 12.084], [6.515, 4.204, 12.474], [5.318, 7.782, 7.697], [0.31, 5.913, 7.148], [3.46, 8.271, 6.022], [2.074, 4.098, 11.956], [8.858, 8.914, 8.848], [5.643, 9.071, 8.63], [3.436, 8.948, 10.933], [2.117, 8.838, 8.447], [7.311, 4.863, 5.358], [4.976, 3.59, 5.307], [1.847, 2.175, 7.651], [2.095, 8.552, 6.849], [9.514, 7.529, 9.469], [0.98, 9.414, 12.616], [7.554, 0.289, 9.996], [9.296, 1.217, 6.189], [7.368, 6.752, 12.953], [3.114, 3.986, 9.409], [4.357, 10.012, 8.948], [9.771, 6.56, 8.173], [8.508, 6.769, 10.503], [6.4, 3.652, 8.14], [5.002, 7.804, 6.097], [8.697, 2.614, 5.613], [0.334, 7.882, 10.389], [8.28, 0.032, 5.64], [10.093, 0.417, 10.157], [4.998, 2.761, 17.375], [3.986, 5.639, 11.412], [8.934, 0.015, 9.128], [7.204, 0.343, 11.565], [1.876, 6.99, 12.381], [6.719, 10.214, 6.044], [3.318, 1.574, 5.785], [5.481, 2.404, 7.569], [0.622, 1.71, 12.152], [4.289, 2.668, 15.861], [8.514, 4.124, 6.171], [2.138, 0.544, 10.083], [6.064, 8.851, 5.419], [6.02, 3.267, 11.283], [8.342, 0.049, 12.658], [1.253, 4.799, 7.88], [3.396, 6.556, 12.644], [6.331, 2.435, 21.869], [8.583, 9.127, 19.544], [7.795, 2.433, 23.262], [0.195, 6.254, 17.847], [10.278, 4.118, 20.067], [1.077, 5.936, 21.873], [1.078, 9.44, 21.869], [1.08, 2.439, 21.879], [9.053, 9.449, 21.672], [3.842, 7.689, 23.628], [8.257, 0.536, 19.89], [7.188, 9.452, 18.144], [4.84, 4.247, 20.097], [6.648, 4.181, 23.691], [3.805, 9.45, 21.673], [0.617, 0.754, 17.695], [3.026, 3.639, 15.842], [3.84, 4.187, 23.639], [5.218, 7.684, 22.163], [7.8, 5.932, 23.261], [3.581, 5.972, 14.137], [1.403, 7.688, 23.681], [9.056, 2.436, 21.68], [5.212, 0.686, 22.161], [4.904, 2.376, 19.342], [2.449, 4.943, 18.654], [5.075, 7.768, 20.046], [10.462, 0.688, 22.164], [5.048, 0.48, 20.019], [6.227, 7.718, 17.408], [3.88, 9.34, 19.486], [6.653, 7.683, 23.687], [3.919, 6.012, 19.54], [7.916, 10.433, 16.504], [7.8, 9.437, 23.258], [1.546, 3.238, 19.236], [0.272, 1.449, 19.634], [1.184, 0.295, 15.826], [2.55, 5.936, 23.258], [6.327, 9.435, 21.873], [2.548, 2.437, 23.267], [9.088, 4.187, 23.635], [2.962, 1.97, 18.986], [1.396, 0.686, 23.69], [4.562, 8.92, 17.644], [2.07, 7.749, 16.53], [5.107, 6.014, 17.976], [9.116, 1.538, 17.355], [9.087, 0.685, 23.637], [5.469, 3.492, 15.01], [0.797, 2.882, 17.461], [9.368, 5.862, 19.246], [6.645, 0.686, 23.687], [9.994, 9.508, 18.09], [3.838, 0.688, 23.635], [1.399, 4.19, 23.693], [10.465, 7.688, 22.16], [8.774, 2.335, 19.432], [1.07, 8.034, 18.235], [10.464, 4.185, 22.167], [8.752, 4.3, 18.005], [9.055, 5.938, 21.676], [9.092, 7.69, 23.629], [3.807, 5.933, 21.675], [2.549, 9.44, 23.257], [3.805, 2.44, 21.681], [5.212, 4.182, 22.167], [10.178, 7.712, 20.0], [6.329, 5.931, 21.876], [9.691, 3.522, 16.201], [7.813, 7.092, 18.81], [3.999, 1.125, 15.539], [2.18, 9.946, 18.252], [7.943, 4.091, 15.474], [2.138, 5.485, 16.209], [0.002, 0.322, 13.872], [6.902, 2.861, 19.076], [6.596, 8.904, 15.727], [9.664, 2.353, 14.487], [2.555, 7.663, 19.524], [0.4, 4.715, 15.181], [6.946, 1.106, 15.39], [7.621, 8.74, 13.862], [9.117, 9.63, 15.151], [5.811, 5.547, 14.1], [7.385, 2.588, 14.013], [3.151, 9.765, 16.13], [0.381, 3.795, 13.098], [9.749, 7.459, 12.718], [6.582, 4.36, 17.207], [6.536, 6.316, 15.971], [9.248, 4.86, 12.287]]}, "structure_after_r2SCAN": {"cell_angstrom": [10.5, 10.5, 29.0], "elements": "O O O O Si O Si O O O O O Si O O Si Si Si O Si Si O O O Si O Si O O Si O O O Si O O O O O Si Si O O Si O O O O O Si Si O O O O O O Si Si O Si O O O Si Si O O Si O O Si O Hf Hf O O O O O O O O O O O O Hf O O Hf Hf O O O Hf Hf O O Hf O Hf Hf O Hf Hf Hf Hf O O Hf O Hf O O O O O O O O O O Hf O O O O Hf Hf Hf Hf O O O O Hf O Hf O O Hf O O O O Tb Y O O O O O O Tb O Tb Tb Y Tb O Tb O O", "tags": "01001111001000010100011011110001001000001110110010001011111100011010110121211222221112211222122211121112112111222212111121112122211212222221211111111111111111111111", "positions_angstrom": [[7.958, 3.794, 7.667], [5.916, 8.361, 10.079], [5.118, 6.359, 5.367], [9.864, 5.05, 6.116], [2.905, 9.719, 9.585], [0.801, 2.835, 9.769], [3.363, 4.224, 10.946], [5.975, 9.813, 12.088], [9.252, 0.925, 7.819], [0.346, 1.408, 5.686], [4.42, 3.07, 11.358], [6.62, 9.999, 7.681], [1.799, 3.466, 8.63], [5.679, 4.941, 7.456], [5.818, 0.955, 5.508], [0.633, 7.995, 11.964], [1.825, 1.175, 6.363], [4.988, 8.689, 11.386], [1.164, 7.209, 6.574], [4.845, 2.131, 6.059], [5.746, 4.946, 5.823], [6.439, 3.598, 9.745], [6.619, 1.832, 11.801], [1.703, 10.051, 6.369], [0.837, 1.397, 10.558], [4.655, 7.676, 12.628], [8.668, 6.3, 11.989], [6.575, 4.212, 12.394], [5.318, 7.782, 7.697], [0.31, 5.913, 7.148], [3.46, 8.271, 6.022], [2.075, 4.218, 11.826], [8.858, 8.914, 8.848], [5.643, 9.071, 8.63], [3.438, 8.953, 10.933], [2.117, 8.838, 8.447], [7.311, 4.863, 5.358], [4.976, 3.59, 5.307], [1.847, 2.175, 7.651], [2.095, 8.552, 6.849], [9.51, 7.532, 9.442], [0.95, 9.413, 12.556], [7.566, 0.283, 10.007], [9.296, 1.217, 6.189], [7.347, 6.778, 12.787], [3.151, 3.98, 9.344], [4.357, 10.012, 8.948], [9.771, 6.56, 8.173], [8.495, 6.746, 10.424], [6.4, 3.652, 8.14], [5.002, 7.804, 6.097], [8.697, 2.614, 5.613], [0.33, 7.879, 10.349], [8.28, 0.032, 5.64], [10.11, 0.418, 10.15], [4.954, 2.9, 17.198], [4.025, 5.688, 11.326], [8.939, 0.018, 9.134], [7.182, 0.341, 11.572], [1.864, 6.994, 12.312], [6.719, 10.214, 6.044], [3.318, 1.574, 5.785], [5.481, 2.404, 7.569], [0.702, 1.738, 12.121], [4.344, 2.711, 15.654], [8.514, 4.124, 6.171], [2.16, 0.557, 10.058], [6.064, 8.851, 5.419], [6.011, 3.26, 11.261], [8.321, 0.11, 12.676], [1.253, 4.799, 7.88], [3.375, 6.549, 12.575], [6.506, 2.509, 21.645], [8.756, 9.192, 19.361], [7.971, 2.506, 23.038], [0.36, 6.286, 17.665], [10.424, 4.183, 19.865], [1.253, 6.009, 21.648], [1.253, 9.514, 21.645], [1.256, 2.512, 21.655], [9.229, 9.522, 21.448], [4.017, 7.763, 23.404], [8.392, 0.584, 19.695], [7.316, 9.494, 18.024], [5.068, 4.32, 19.864], [6.823, 4.254, 23.467], [3.98, 9.523, 21.449], [0.842, 0.839, 17.598], [3.015, 3.579, 15.541], [4.015, 4.261, 23.415], [5.393, 7.757, 21.939], [7.976, 6.006, 23.037], [3.553, 5.951, 14.057], [1.578, 7.762, 23.457], [9.231, 2.51, 21.456], [5.387, 0.759, 21.937], [5.0, 2.427, 19.131], [2.624, 4.946, 18.519], [5.249, 7.824, 19.81], [10.637, 0.762, 21.94], [5.19, 0.542, 19.802], [6.371, 7.788, 17.236], [4.03, 9.4, 19.275], [6.828, 7.757, 23.463], [4.087, 6.067, 19.326], [8.038, 10.542, 16.441], [7.976, 9.511, 23.034], [1.696, 3.279, 19.149], [0.405, 1.448, 19.542], [1.382, 0.387, 15.713], [2.725, 6.009, 23.034], [6.503, 9.508, 21.649], [2.724, 2.51, 23.042], [9.263, 4.261, 23.411], [3.034, 1.939, 18.784], [1.572, 0.759, 23.466], [4.706, 8.992, 17.44], [2.205, 7.806, 16.337], [5.19, 6.09, 17.699], [9.336, 1.602, 17.24], [9.262, 0.758, 23.412], [5.549, 3.585, 14.889], [0.905, 2.991, 17.392], [9.511, 5.922, 19.056], [6.82, 0.759, 23.463], [10.164, 9.592, 17.926], [4.013, 0.762, 23.411], [1.575, 4.263, 23.469], [10.64, 7.762, 21.935], [8.89, 2.38, 19.234], [1.221, 8.092, 18.035], [10.639, 4.259, 21.943], [8.822, 4.352, 17.877], [9.23, 6.012, 21.451], [9.268, 7.763, 23.404], [3.983, 6.007, 21.451], [2.724, 9.514, 23.032], [3.98, 2.514, 21.457], [5.388, 4.256, 21.942], [10.343, 7.764, 19.796], [6.504, 6.005, 21.652], [9.769, 3.574, 16.109], [7.964, 7.125, 18.587], [4.19, 1.151, 15.309], [2.342, 9.965, 18.089], [8.066, 4.197, 15.314], [2.216, 5.48, 16.101], [0.14, 0.388, 13.857], [6.998, 2.766, 18.767], [6.718, 9.077, 15.606], [9.754, 2.382, 14.425], [2.72, 7.69, 19.303], [0.449, 4.778, 15.08], [7.056, 1.388, 15.572], [7.81, 8.69, 13.828], [9.25, 9.728, 15.093], [5.82, 5.614, 13.944], [7.488, 2.61, 13.933], [3.317, 9.802, 15.921], [0.426, 3.844, 13.034], [9.738, 7.428, 12.659], [6.655, 4.402, 17.008], [6.687, 6.466, 15.737], [9.247, 4.84, 12.198]]}, "notes_on_the_results": {"known_limit": "Where our DFT code holds a lanthanide's 4f shell in the core, it uses pslibrary's PAW files with an added f projector. That projector was set by agreement with VASP, so a repeat in VASP isn't wholly independent. "}, "run_times": ["melt and quench of 2 cells with the learned potential PET-MAD, 64 runs (164 atoms): 2,499 to 4,549 s each on 4 vCPUs (AMD EPYC, Intel Xeon).", "r²SCAN relaxation in our DFT code, 127 runs (164 atoms): 147 to 1,082 s each on 16 vCPUs (AMD EPYC, Intel Xeon).", "HSE06 single point in our DFT code, 4 runs (164 atoms): 562 to 1,181 s each on 16 vCPUs (AMD EPYC, Intel Xeon)."]}